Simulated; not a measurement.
{"conductor": "Mo (bcc)", "boundary": "Σ13 (510)[001] symmetric tilt boundary", "disorientation_deg": 22.6, "guest": "Ti", "series": ["The resistance that guests add to the Σ13 (510)[001] symmetric tilt boundary of Mo (bcc)", "The resistance that Ti adds to conductors' grain boundaries"], "method": "Landauer transmission at zero bias between two semi-infinite perfect crystals, from plane-wave PAW DFT in our DFT code, in r²SCAN, PBEsol and LAK (the meta-GGA of Lebeda, Aschebrock and Kümmel), all on one structure. The junction's potential comes from a slab of 80 atoms, with about 15 Å or more of each crystal, k-points that span 38 Å or more, a Gaussian smearing of 0.1 eV and no search for lower electronic states. Each crystal's potential comes from a bulk run of its own. The plane waves fade out smoothly around 450 eV in r²SCAN, 330 eV in PBEsol and 570 eV in LAK. The conductance per area, G, is averaged over the electrons' energies at 300 K, with the atoms at rest, and is summed over 1,494 inequivalent k-points in r²SCAN, which the program refined. With G₁ and G₂ the perfect crystals' ballistic conductances, the specific resistance is 1/G − (1/G₁ + 1/G₂)/2, a formula that takes the arriving electrons' directions to be randomised. 1 fΩ m² is 10⁻¹⁵ Ω m². Those sizes and methods are of the cell with 3.95 guests per nm². The clean boundary has the same cutoffs, in its own repeat.", "structure_found_by": "The clean boundary is flat, ordered and at 0 K. 3,068 trials on interatomic potentials, ranked by the learned potential PET-MAD, proposed its forms. r²SCAN relaxed the best in a periodic bicrystal, whose boundaries are about 13 Å apart, and this is the lowest that ended soundly, or the simplest that ties with it. It was then set between two perfect crystals at r²SCAN's lattice, which were held at the offset of that bicrystal's grains, and r²SCAN relaxed the 20 Å between them again, in a slab with about 7 Å or more of each. At 1.32 guests per nm², a learned potential proposed the guest's sites, r²SCAN relaxed 6 of them, and the lowest sound one was taken. Each denser cell starts from that site in a smaller repeat, with no new search, so it needn't be the lowest form at its coverage, and whether it would form wasn't calculated. Every cell was relaxed as a bicrystal with guests at one of its two boundaries, whose grains could part and slide, and then between perfect crystals as the clean one was. The guests are an ordered array, and not a random one. The dilute guest had no moment over 0.1 μB, so no cell has spin.", "tests": "On 15 ordered grain boundaries in 11 conductors, 25 Å of each crystal in the slab changed the resistance by at most 0.5%. Relaxing a region about 10 Å thicker around each of those boundaries changed its resistance by at most 2%. As a second code, SIESTA with TBtrans repeated 200 of our smaller ordered boundaries in PBEsol, on the same structures and by the same formula. Of those, 95 had a guest, and 183 were drawn at random. It gave no result on 2 more. Our DFT code's whole resistance differed from SIESTA's by a median 1.3%, and by at most 20%. In seven null tests, in which the guest was the host's own atom in a shaken supercell, the resistance came within 1.5% of the clean boundary's, and our margin for a real change is twice that. Without the refined run, what the guests add in the main method moved by a median 0.2% of the clean boundary's resistance, and by at most 3%, in 51 cells of 19 cases. A null test at copper's coherent twin was then 3.6% off, so without that run the margin is 7% at a boundary that reflects under a tenth.", "lab_check": "We found no usable measurement of what a known amount of an impurity adds to a boundary's resistance. On elemental metals' clean boundaries this method missed its lab check, as in earlier studies, since real polycrystals resisted up to several times as much.", "the_dilute_site": {"about": "In r²SCAN, PBEsol and RPBE, on r²SCAN's structures, scaled to each method's lattice, at a fixed length and at 0 K. A negative energy favours the boundary over the guest's lowest site in the bulk. In 20 tests, twice the area moved such an energy by about 0.04 eV on average (3 to 6% of the mean size), and by 0.2 eV at most. The lab check above isn't of these energies.", "sort": "in place of Mo", "distance_from_the_boundary's_plane_A": 0.0, "segregation_energy_eV": {"r²SCAN": -0.11, "PBEsol": -0.06, "RPBE": -0.12}}, "by_coverage": [{"guests_per_nm2": 1.32, "guests'_spacing_along_their_rows_and_between_those_A": [9.3, 8.1], "doubts": ["Some of these results are doubtful; see the notes after them."], "results": {"r²SCAN": {"specific_resistance_fOhm_m2": 0.645, "conductance_per_fOhm_m2": 0.6872, "perfect_crystal's_ballistic_conductance_per_fOhm_m2": 1.23, "percent_of_channels_reflected": 44.3, "program's_estimate_of_the_k_sum's_error_in_the_conductance_percent": 0.9}, "PBEsol": {"specific_resistance_fOhm_m2": 0.609, "conductance_per_fOhm_m2": 0.7164, "perfect_crystal's_ballistic_conductance_per_fOhm_m2": 1.27, "percent_of_channels_reflected": 43.7, "program's_estimate_of_the_k_sum's_error_in_the_conductance_percent": 0.8}, "LAK": {"specific_resistance_fOhm_m2": 0.688, "conductance_per_fOhm_m2": 0.6551, "perfect_crystal's_ballistic_conductance_per_fOhm_m2": 1.19, "percent_of_channels_reflected": 45.1, "program's_estimate_of_the_k_sum's_error_in_the_conductance_percent": 0.8}}, "clean_boundary's_specific_resistance_fOhm_m2": {"r²SCAN": 0.588, "PBEsol": 0.56, "LAK": 0.625}, "added_resistance_fOhm_m2": {"r²SCAN": 0.057, "PBEsol": 0.049, "LAK": 0.063}, "added_as_percent_of_the_clean": {"r²SCAN": 10, "PBEsol": 9, "LAK": 10}, "agreement": "All 3 methods with a value have it raise the resistance, by 9% to 10%.", "in_r²SCAN": {"guest's_neighbours_within_1.25_times_its_shortest_bonds_A": {"Mo": [2.94, 2.94, 2.94, 2.94, 2.97, 2.97, 2.98, 2.98, 3.14, 3.14, 3.19, 3.24, 3.24, 3.52, 3.52]}, "widening_over_the_clean_boundary_A": 0.03, "grains'_slide_from_the_start_A": 0.01, "largest_change_in_a_distance_under_3.5_A_from_the_start_A": 0.02, "guest's_Bader_charge_e": 1.26}, "notes_on_the_results": {"doubts": ["In r²SCAN and PBEsol and LAK this cell or the clean one lacks the second, refined self-consistent run, so their difference is less sure."]}}, {"guests_per_nm2": 3.95, "guests'_spacing_along_their_rows_and_between_those_A": [3.2, 8.0], "doubts": ["Some of these results are doubtful; see the notes after them."], "results": {"r²SCAN": {"specific_resistance_fOhm_m2": 0.685, "conductance_per_fOhm_m2": 0.669, "perfect_crystal's_ballistic_conductance_per_fOhm_m2": 1.23, "percent_of_channels_reflected": 45.8, "program's_estimate_of_the_k_sum's_error_in_the_conductance_percent": 0.7}, "PBEsol": {"specific_resistance_fOhm_m2": 0.651, "conductance_per_fOhm_m2": 0.6959, "perfect_crystal's_ballistic_conductance_per_fOhm_m2": 1.27, "percent_of_channels_reflected": 45.3, "program's_estimate_of_the_k_sum's_error_in_the_conductance_percent": 0.8}, "LAK": {"specific_resistance_fOhm_m2": 0.736, "conductance_per_fOhm_m2": 0.6357, "perfect_crystal's_ballistic_conductance_per_fOhm_m2": 1.19, "percent_of_channels_reflected": 46.8, "program's_estimate_of_the_k_sum's_error_in_the_conductance_percent": 0.6}}, "clean_boundary's_specific_resistance_fOhm_m2": {"r²SCAN": 0.588, "PBEsol": 0.56, "LAK": 0.625}, "added_resistance_fOhm_m2": {"r²SCAN": 0.097, "PBEsol": 0.091, "LAK": 0.111}, "added_as_percent_of_the_clean": {"r²SCAN": 16, "PBEsol": 16, "LAK": 18}, "agreement": "All 3 methods with a value have it raise the resistance, by 16% to 18%.", "in_r²SCAN": {"guest's_neighbours_within_1.25_times_its_shortest_bonds_A": {"Mo": [2.93, 2.93, 2.94, 2.94, 3.02, 3.02, 3.05, 3.05, 3.18, 3.24, 3.24, 3.55, 3.55], "Ti": [3.15, 3.15]}, "widening_over_the_clean_boundary_A": 0.08, "grains'_slide_from_the_start_A": 0.04, "largest_change_in_a_distance_under_3.5_A_from_the_start_A": 0.07, "guest's_Bader_charge_e": 1.21}, "notes_on_the_results": {"doubts": ["In r²SCAN and PBEsol and LAK this cell or the clean one lacks the second, refined self-consistent run, so their difference is less sure."]}}], "the_boundary": {"about": "In r²SCAN, for the clean boundary in the periodic bicrystal. A bond joins atoms within 3.8 Å. An atom is disturbed if its neighbours lie, as a root mean square, over a tenth of the shortest bond from their places in either grain.", "lattice_constants_A": [3.151, 3.151, 3.151], "energy_J_m2": 1.951, "excess_volume_A3_per_A2": 0.21, "repeat's_area_A2": 25.3, "the_boundary's_plane_is": "a mirror", "disturbed_atoms_per_nm2": 23.7, "net_bonds_missing_per_nm2": 11.9, "shortest_distances_A": {"bicrystal": {"Mo–Mo": 2.54}, "bulk": {"Mo–Mo": 2.73}}}, "structure_at_3.95_guests_per_nm2": {"guest's_place_among_the_atoms_between_counted_from_0": 16, "repeat_in_the_plane_A": [[3.1508, 0.0, 0.0], [-1.5754, 8.0329, 0.0]], "lower_crystal": {"fills_the_heights_below_A": 3.205, "vectors_A": [[3.1508, 0.0, 0.0], [1.5754, 8.0329, 0.0], [0.0, -3.0896, 0.6179]], "atoms_A": [["Mo", 1.58, 0.006, 6.603]]}, "atoms_between_A": [["Mo", 0.005, 7.419, 3.515], ["Mo", 0.005, 4.329, 4.126], ["Mo", 0.005, 1.236, 4.753], ["Mo", 1.58, 6.182, 5.37], ["Mo", 1.58, 3.091, 5.98], ["Mo", 1.581, 0.01, 6.615], ["Mo", 0.006, 4.953, 7.212], ["Mo", 0.005, 1.86, 7.852], ["Mo", 1.583, 6.815, 8.47], ["Mo", 1.581, 3.695, 9.036], ["Mo", 1.585, 0.624, 9.752], ["Mo", 0.005, 5.585, 10.248], ["Mo", 0.003, 2.424, 10.935], ["Mo", 1.592, 7.442, 11.6], ["Mo", 1.57, 4.235, 11.972], ["Mo", 0.03, 6.106, 13.248], ["Ti", 1.606, 1.257, 13.248], ["Mo", 1.641, 4.235, 14.523], ["Mo", 1.619, 7.442, 14.895], ["Mo", 0.057, 2.424, 15.56], ["Mo", 0.055, 5.584, 16.247], ["Mo", 1.626, 0.624, 16.743], ["Mo", 1.63, 3.695, 17.459], ["Mo", 1.628, 6.815, 18.025], ["Mo", 0.055, 1.859, 18.643], ["Mo", 0.055, 4.953, 19.284], ["Mo", 1.63, 0.01, 19.88], ["Mo", 1.63, 3.09, 20.515], ["Mo", 1.63, 6.182, 21.125], ["Mo", 0.055, 1.236, 21.742], ["Mo", 0.055, 4.328, 22.369], ["Mo", 0.055, 7.419, 22.98]], "upper_crystal": {"fills_the_heights_above_A": 23.29, "vectors_A": [[-3.1508, 0.0, 0.0], [-1.5754, -8.0329, 0.0], [0.0, 3.0896, 0.6179]], "atoms_A": [["Mo", 1.631, 0.006, 19.892]]}}, "run_times": ["r²SCAN relaxation between two leads, in our DFT code (54 atoms): 13 s on one H200.", "r²SCAN relaxation of a bicrystal and its third vector, in our DFT code, 2 runs (126 atoms): 202 to 406 s each on 32 vCPUs (Intel Xeon).", "r²SCAN relaxation between two leads, in our DFT code, 2 runs (54 to 162 atoms): 78 to 752 s each on 32 vCPUs (AMD EPYC 9755, Intel Xeon).", "r²SCAN transmission in our DFT code (240 atoms): 327 s on one H100.", "PBEsol transmission in our DFT code (240 atoms): 303 s on one H100.", "LAK transmission in our DFT code (240 atoms): 482 s on one H100.", "r²SCAN transmission in our DFT code, 2 runs (80 atoms): 797 to 1,167 s each on 32 vCPUs (AMD EPYC, Intel Xeon).", "PBEsol transmission in our DFT code, 2 runs (80 atoms): 815 to 4,138 s each on 32 vCPUs (AMD EPYC 9755).", "LAK transmission in our DFT code, 2 runs (80 atoms): 962 to 2,162 s each on 32 vCPUs (AMD EPYC, AMD EPYC 9755).", "r²SCAN relaxation of a bicrystal and its third vector, in our DFT code, 2 runs (42 atoms): 22 to 80 s each on 16 vCPUs (AMD EPYC, Intel Xeon)."]}